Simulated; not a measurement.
{"formula": "Li3RuO4", "space_group": "P2/c", "property": "electronic permittivity and Born charges", "method": {"name": "HSE06 perturbation theory, with the ions held, on the structure from r²SCAN, in its magnetic order", "program": "dft", "known_error": "In our tests of HSE06 on 15 magnetic insulators, beside four in which it gave no value or didn't finish, the electronic permittivity was typically 6% from the measured one, and no crystal's mean error was much over 10%, except in two compounds of Eu, whose values were 20 and 51% too high, but no tested crystal had a moment on a 4d or 5d metal."}, "notes": ["The indices and the reflectance, at normal incidence, hold well below the gap and above the vibrations, and the polarisability is by Clausius and Mossotti's relation. A single permittivity is a mean over directions, and the single index and the reflectance follow from the mean electronic permittivity. The principal indices are listed lowest first, and the birefringence is their spread.", "Tensors have x along a and y in the plane of a and b, and a Born tensor is that of the atom at its site's listed position, with a row for each direction of the field. An element's sites are numbered in the structure's order.", "The structure's stability wasn't tested in HSE06.", "The remaining notes are on the crystal's structure and ground state.", "r²SCAN can choose the wrong magnetic order, or give one to a crystal that really has none."], "caution": "Some of these results are doubtful; see the notes after them.", "values": {"electronic_permittivity": 4.75, "refractive_index": 2.18, "principal_refractive_indices": [1.986, 2.186, 2.351], "birefringence": 0.365, "reflectance_below_the_gap": 0.138, "electronic_polarisability_Å3_per_formula_unit": 9.41, "electronic_permittivity_tensor": [[4.04, 0, -0.37], [0, 4.78, 0], [-0.37, 0, 5.43]], "born_charges_e": [{"site": "Li1", "mean": 1.43, "tensor": [[1.59, 0, 0.21], [0, 1.6, 0], [0.49, 0, 1.09]]}, {"site": "Li2", "mean": 1.17, "tensor": [[1.69, 0, 0.21], [0, 0.58, 0], [0.04, 0, 1.26]]}, {"site": "Li3", "mean": 1.0, "tensor": [[0.48, 0, -0.25], [0, 1.5, 0], [-0.42, 0, 1.03]]}, {"site": "Ru", "mean": 4.83, "tensor": [[3.43, 0, -0.91], [0, 4.69, 0], [-0.75, 0, 6.36]]}, {"site": "O1", "mean": -2.04, "tensor": [[-1.54, -0.51, -0.39], [-0.68, -2.51, -0.88], [-0.52, -0.81, -2.08]]}, {"site": "O2", "mean": -2.17, "tensor": [[-2.05, 0.07, 0.76], [0.14, -1.67, -0.87], [0.84, -0.97, -2.8]]}]}, "structure": {"cell": {"a": 5.085, "b": 5.857, "c": 5.077, "beta": 110.24}, "sites": [["Li", "2e", 0, 0.1051, 0.25], ["Li", "2e", 0, 0.6345, 0.25], ["Li", "2f", 0.5, 0.879, 0.25], ["Ru", "2f", 0.5, 0.3553, 0.25], ["O", "4g", 0.2574, 0.1377, 0.0198], ["O", "4g", 0.2748, 0.3893, 0.4939]], "relaxed_in": "r²SCAN", "starting_structure": "a measured one from the Crystallography Open Database"}, "ground_state": {"method": "r²SCAN", "program": "dft", "energy_above_hull_meV_per_atom": 0, "magnetic_order": "antiferromagnetic"}, "notes_on_the_results": {"notes": ["Where the gap without exact exchange is narrow or closed, as it is here, HSE06's electronic permittivity can be far off.", "The remaining notes are on the crystal's structure and ground state.", "Without a U, the gap in r²SCAN of a compound with moments on an open d shell can be several times too narrow.", "The ground state leaves out spin–orbit coupling, which is strong on Ru, and can change or remove the moments, and with them the order and any gap."]}, "run_times": {"this_property": ["HSE06 single point (32 atoms, 16 k-points, spin-polarised): 31 s on 16 vCPUs (AMD EPYC).", "HSE06 DFPT permittivity and Born charges with their ground state (32 atoms, 16 k-points, further k-points of its own for the field's response, spin-polarised): 3.1 min on 32 vCPUs (AMD EPYC).", "Together these used 1.8 vCPU-hours."]}}